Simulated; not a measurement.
{"formula": "ZrAl3", "space_group": "I4/mmm", "property": "Bader charges", "method": {"name": "r²SCAN, with Bader's analysis of the density", "program": "our DFT code", "known_error": "In our tests on over 100 crystals, our DFT code's and VASP's mean charges of an element differed by 0.01 e in the median, and by about 0.3 e at most, in perchlorates, where our DFT code's match a calculation with all the electrons."}, "notes": ["A Bader charge is not an oxidation state: in a salt it's usually smaller, and in an alloy it also counts how the atoms share the space.", "Our own script averages the atoms' charges, and gives any maximum of the density on a bond between two like atoms of a non-metal or metalloid to those atoms.", "Electrons between the atoms, as in an electride, count as an atom's unless the density has a maximum there.", "The remaining notes are on the crystal's structure and ground state.", "A crystal with this formula and space group has been made, but this one began from another, predicted structure, and needn't have the same arrangement of atoms."], "values": {"mean_charges_e": {"Zr": 0.88, "Al": -0.29}, "mean_basin_volumes_Å3": {"Zr": 16.5, "Al": 17.8}}, "structure": {"cell": {"a": 3.943, "c": 8.981}, "sites": [["Zr", "2a", 0, 0, 0], ["Al", "2b", 0, 0, 0.5], ["Al", "4d", 0, 0.5, 0.25]], "relaxed_in": "r²SCAN", "starting_structure": "a calculated one from the Alexandria database"}, "ground_state": {"method": "r²SCAN", "program": "our DFT code", "energy_above_hull_meV_per_atom": 32, "magnetic_order": "none"}, "notes_on_the_results": {"notes": ["The remaining notes are on the crystal's structure and ground state.", "The crystal lies 32 meV per atom above another structure of this formula, a measured one (COD 2100751) in space group I4/mmm too but with its atoms arranged differently."]}, "run_times": {"this_property": ["Our DFT code, r²SCAN single point with Bader charges (4 atoms, 3,200 k-points): 17 s on 4 vCPUs (Intel Xeon)."]}}